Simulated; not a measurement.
{"material": "Pm-3m Ni₃Ge(110) on Fm-3m Co₂MnSn(110)", "family": "joints between two conductors", "design": {"substrate": "Co2MnSn", "film": "Ni3Ge", "fit": 1}, "method": "One abrupt interface between two stoichiometric slabs in vacuum, at 0 K, with the film strained to the substrate. Indices are on the axes of each space group's standard setting. Each crystal was relaxed beforehand in r²SCAN+rVV10 in VASP. The learned potential PET-MAD ranked its faces and endings, and with D3 chose the arrangement, and but for magnetic metals and some other magnets set the film's thinning and inner displacements and each slab's far face, which DFT holds as they are. r²SCAN+rVV10 in our DFT code (PAW, 480 eV, dipole correction) relaxed up to 6 Å on each side of the interface, and the same atoms of each slab alone, for up to three pairs of endings. The values are those of the pair with the highest work of separation less the cost of its two cuts, which is the potential's less what the bare slabs gain in DFT.", "check_against_measurements": {"summary": "The works were compared with published values for 30 pairs. The 6 pairs of solid elements, whose values rest on estimated surface energies, were 0.27 J/m² off (root mean square), but the 24 of a metal on a carbide, nitride or boride, mostly measured as liquid drops and then raised by 28% (the median by which the solid metals' calculated surface energies exceed their liquids' measured surface tensions), were 1.3 J/m² too high on average, and their differences hardly beat predicting none (1.15 against 1.26 J/m²). The work functions of 41 faces, nearly all of elements, were 0.31 eV off, and 0.11 eV too low on average. Works between other compounds, and the distance, are unchecked. About a fifth of the library was added after this comparison: most of its magnets, ordered alloys and semimetals, every crystal of over 24 atoms, and those with Pr, Nd or a noble gas.", "properties": {"work of separation": {"bar": "missed, with an error in a change of 1.18 J/m², against a bar of 0.45 and 1.44 for predicting no change", "least_change_taken_as_resolved": "1.45 J/m²"}, "contact potential": {"bar": "missed, with an error in a change of 0.41 eV, against a bar of 0.30 and 0.82 for predicting no change", "least_change_taken_as_resolved": "0.45 eV"}}}, "warnings": ["r²SCAN often makes a magnetic metal's moments too large, as it may Co₂MnSn's.", "Nothing tests how far the two crystals would react in time, or whether this interface could be grown. Other faces, endings or oxygen contents can give very different values."], "substrate": {"formula": "Co2MnSn", "space_group": "Fm-3m", "lattice_lengths_A": [5.935, 5.935, 5.935], "face": "(110)", "cells_in_the_ending": 1, "outer_planes_before_relaxing": "Co₂MnSn, Co₂MnSn at 2.1 Å", "on_the_relaxed_bare_face": "each element's outermost atom lies at a depth of 0.0 Å for Sn, 0.1 Å for Co and 0.2 Å for Mn", "bare_work_function_eV": 4.56}, "film": {"formula": "Ni3Ge", "space_group": "Pm-3m", "lattice_lengths_A": [3.523, 3.523, 3.523], "face": "(110)", "cells_in_the_ending": 1, "outer_planes_before_relaxing": "Ni₂, NiGe at 1.2 Å, Ni₂ at 2.5 Å", "on_the_relaxed_bare_face": "each element's outermost atom lies at a depth of 0.0 Å for Ni and 1.1 Å for Ge", "note": "The lattice lengths are the unstrained crystal's, and the bare levels the strained film's.", "bare_work_function_eV": 4.64}, "fit": "3 cells of Ni₃Ge(110) on 2 of Co₂MnSn(110), with [1-11] along [001], in 49.8 Å² and 108 atoms; the film is strained by −2.7% and −2.7% in the plane and +2.8% along its normal", "values": {"work_of_separation_J_per_m2": 4.09, "shortest_distance_across_A": 2.4, "contact_potential_eV": 0.08}, "standard_errors": {}, "definitions": {"work_of_separation_J_per_m2": "The energy to part the interface into two relaxed slabs, with the film still strained.", "shortest_distance_across_A": "The shortest distance between an atom of the substrate and one of the film.", "contact_potential_eV": "The film's work function less the substrate's, on the bare faces that join."}, "search": ["the learned potential PET-MAD, with D3's dispersion, relaxed 32 placings of 2 pairs of endings, and has a work of separation of 4.39 J/m² for this one", "Co₂MnSn ends, before relaxing and in one cell of its face, in Co₂MnSn, Co₂MnSn at 2.1 Å", "Ni₃Ge ends, before relaxing and in one cell of its face, in Ni₂, NiGe at 1.2 Å, Ni₂ at 2.5 Å", "the potential has no spin, and was given Ni in place of Co and Cr in place of Mn", "in the search, magnetic Co₂MnSn kept its bulk's structure throughout"], "other_endings": ["in the same DFT with Ni₃Ge ending in NiGe, Ni₂ at 1.2 Å, NiGe at 2.5 Å, which ranks 1.13 J/m² behind: contact potential +0.07 eV and work of separation 2.96 J/m², with a bare work function of 4.63 eV for Ni₃Ge and Ni–Co nearest across (its joined cell's furthest atom, of Ni, moved 0.16 Å)"], "bonding": "shortest distance across 2.40 Å (Ni–Co, the film's atom first); contacts within 1.17 times their covalent radii and 0.7 Å of both atoms' shortest: Ni–Co 16.1 per nm² at 2.40–2.46 Å, Ni–Mn 8.0 per nm² at 2.44–2.46 Å, Ni–Sn 18.1 per nm² at 2.76–3.07 Å", "magnetism": ["bulk Co₂MnSn is ferromagnetic, with 1.0 µB on Co and 3.4 µB on Mn and 5.2 µB for each formula unit, which came lowest from 10 collinear starts in VASP's r²SCAN before it was relaxed, by 96 meV for each magnetic atom; longer and non-collinear orders weren't tried, and the real crystal's may differ", "in our DFT code's spheres, which differ from VASP's, its magnetic atoms nearest the interface have 1.5 to 1.6 µB on Co and 3.3 µB on Mn, against 1.6 µB on Co and 3.6 µB on Mn at the bare face; inside the slab they have 1.1 µB on Co and 3.4 µB on Mn", "with spins started as in the bulk, the joined cell has 73.2 µB, and its parts 70.1"], "moments_of_the_structures_atoms_bohr_magnetons": [1.58, 1.58, 3.75, -0.06, 1.13, 1.13, 3.41, -0.05, 1.08, 1.08, 3.38, -0.06, 1.08, 1.07, 3.41, -0.05, 1.2, 1.2, 3.44, -0.05, 1.5, 1.57, 3.33, -0.04, 1.58, 1.58, 3.75, -0.06, 1.13, 1.13, 3.4, -0.05, 1.07, 1.07, 3.38, -0.06, 1.07, 1.08, 3.41, -0.05, 1.19, 1.19, 3.44, -0.05, 1.56, 1.51, 3.31, -0.04, 0.02, -0.0, 0.02, 0.02, 0.05, -0.0, 0.04, 0.03, 0.07, -0.01, 0.03, 0.07, 0.11, -0.01, 0.16, 0.1, 0.25, -0.02, 0.21, 0.37, 0.04, -0.0, 0.02, 0.02, 0.05, -0.0, 0.04, 0.04, 0.08, -0.01, 0.05, 0.05, 0.14, -0.01, 0.13, 0.13, 0.37, -0.01, 0.35, 0.34, 0.02, -0.0, 0.02, 0.02, 0.05, -0.0, 0.03, 0.04, 0.07, -0.01, 0.07, 0.03, 0.14, -0.01, 0.1, 0.16, 0.26, -0.01, 0.37, 0.22], "structure": {"cell_A": [[0.0, 5.935, 0.0], [-8.394, 0.0, 0.0], [0.0, 0.0, 38.4]], "symbols": "Co Co Mn Sn Co Co Mn Sn Co Co Mn Sn Co Co Mn Sn Co Co Mn Sn Co Co Mn Sn Co Co Mn Sn Co Co Mn Sn Co Co Mn Sn Co Co Mn Sn Co Co Mn Sn Co Co Mn Sn Ni Ge Ni Ni Ni Ge Ni Ni Ni Ge Ni Ni Ni Ge Ni Ni Ni Ge Ni Ni Ni Ge Ni Ni Ni Ge Ni Ni Ni Ge Ni Ni Ni Ge Ni Ni Ni Ge Ni Ni Ni Ge Ni Ni Ni Ge Ni Ni Ni Ge Ni Ni Ni Ge Ni Ni Ni Ge Ni Ni", "substrate_atoms": 48, "positions_from_the_learned_potential_A": [[-4.2, 4.45, 7.31], [-4.2, 1.48, 7.31], [-2.1, 2.97, 7.31], [-2.1, 0.0, 7.31], [-2.1, 1.48, 9.41], [-2.1, 4.45, 9.41], [-4.2, 0.0, 9.41], [-4.2, 2.97, 9.41], [-4.2, 4.45, 11.51], [-4.2, 1.48, 11.51], [-2.1, 2.97, 11.51], [-2.1, 0.0, 11.51], [-2.1, 1.48, 13.61], [-2.1, 4.45, 13.61], [-4.2, 0.0, 13.61], [-4.2, 2.97, 13.61], [-4.2, 4.45, 15.7], [-4.2, 1.48, 15.7], [-2.1, 2.97, 15.7], [-2.1, 0.0, 15.7], [-2.1, 1.48, 17.8], [-2.1, 4.45, 17.8], [-4.2, 0.0, 17.8], [-4.2, 2.97, 17.8], [0.0, 4.45, 7.31], [0.0, 1.48, 7.31], [-6.3, 2.97, 7.31], [-6.3, 0.0, 7.31], [-6.3, 1.48, 9.41], [-6.3, 4.45, 9.41], [0.0, 0.0, 9.41], [0.0, 2.97, 9.41], [0.0, 4.45, 11.51], [0.0, 1.48, 11.51], [-6.3, 2.97, 11.51], [-6.3, 0.0, 11.51], [-6.3, 1.48, 13.61], [-6.3, 4.45, 13.61], [0.0, 0.0, 13.61], [0.0, 2.97, 13.61], [0.0, 4.45, 15.7], [0.0, 1.48, 15.7], [-6.3, 2.97, 15.7], [-6.3, 0.0, 15.7], [-6.3, 1.48, 17.8], [-6.3, 4.45, 17.8], [0.0, 0.0, 17.8], [0.0, 2.97, 17.8], [-5.59, 0.98, 31.09], [-4.19, 2.96, 31.08], [-4.9, 4.93, 29.88], [-6.29, 2.96, 29.88], [-4.19, 2.96, 28.58], [-5.59, 0.98, 28.58], [-6.29, 2.96, 27.31], [-4.89, 4.93, 27.31], [-5.59, 0.98, 26.04], [-4.19, 2.96, 26.04], [-4.9, 4.94, 24.77], [-6.3, 2.96, 24.77], [-4.2, 2.96, 23.51], [-5.6, 0.98, 23.5], [-6.3, 2.96, 22.23], [-4.89, 4.94, 22.24], [-5.6, 0.96, 20.95], [-4.19, 2.96, 21.03], [-4.85, 4.92, 19.71], [-6.27, 2.95, 19.71], [-8.39, 2.96, 31.09], [-6.99, 4.93, 31.08], [-7.69, 0.98, 29.88], [-0.7, 4.94, 29.88], [-6.99, 4.93, 28.58], [-8.39, 2.96, 28.58], [-0.7, 4.94, 27.31], [-7.69, 0.98, 27.31], [-8.39, 2.96, 26.04], [-6.99, 4.93, 26.04], [-7.7, 0.98, 24.77], [-0.7, 4.94, 24.77], [-6.99, 4.94, 23.49], [-8.39, 2.96, 23.49], [-0.69, 4.94, 22.23], [-7.7, 0.98, 22.24], [-8.39, 2.95, 20.94], [-6.98, 4.94, 20.91], [-7.69, 0.99, 19.71], [-0.68, 4.92, 19.71], [-2.8, 4.94, 31.09], [-1.4, 0.98, 31.08], [-2.1, 2.95, 29.88], [-3.49, 0.98, 29.88], [-1.4, 0.98, 28.58], [-2.79, 4.93, 28.58], [-3.5, 0.98, 27.31], [-2.1, 2.96, 27.31], [-2.8, 4.93, 26.04], [-1.4, 0.98, 26.04], [-2.09, 2.95, 24.76], [-3.49, 0.97, 24.77], [-1.4, 0.98, 23.49], [-2.79, 4.93, 23.49], [-3.49, 0.98, 22.24], [-2.09, 2.96, 22.23], [-2.79, 4.96, 20.94], [-1.41, 0.98, 20.89], [-2.12, 2.97, 19.71], [-3.54, 1.0, 19.71]], "relaxed_positions_A": [[-4.2, 4.45, 7.31], [-4.2, 1.48, 7.31], [-2.1, 2.97, 7.31], [-2.1, 0.0, 7.31], [-2.1, 1.48, 9.41], [-2.1, 4.45, 9.41], [-4.2, 0.0, 9.41], [-4.2, 2.97, 9.41], [-4.2, 4.45, 11.51], [-4.2, 1.48, 11.51], [-2.1, 2.97, 11.51], [-2.1, 0.0, 11.51], [-2.1, 1.5, 13.61], [-2.1, 4.44, 13.61], [-4.2, 0.0, 13.61], [-4.2, 2.97, 13.6], [-4.2, 4.42, 15.72], [-4.19, 1.52, 15.72], [-2.1, 2.97, 15.74], [-2.1, -0.0, 15.66], [-2.07, 1.38, 17.87], [-2.12, 4.55, 17.89], [-4.2, -0.0, 17.65], [-4.2, 2.97, 17.9], [0.0, 4.45, 7.31], [0.0, 1.48, 7.31], [-6.3, 2.97, 7.31], [-6.3, 0.0, 7.31], [-6.3, 1.48, 9.41], [-6.3, 4.45, 9.41], [0.0, 0.0, 9.41], [0.0, 2.97, 9.41], [0.0, 4.45, 11.51], [0.0, 1.48, 11.51], [-6.3, 2.97, 11.51], [-6.3, 0.0, 11.51], [-6.3, 1.5, 13.61], [-6.29, 4.44, 13.61], [-0.0, 0.0, 13.61], [-0.0, 2.97, 13.6], [-0.01, 4.41, 15.72], [0.0, 1.53, 15.72], [-6.3, 2.97, 15.74], [-6.3, -0.0, 15.66], [-6.28, 1.39, 17.88], [-6.33, 4.56, 17.88], [-0.0, 0.0, 17.63], [-0.0, 2.97, 17.93], [-5.59, 0.98, 31.17], [-4.19, 2.96, 31.16], [-4.89, 4.93, 29.97], [-6.29, 2.96, 29.97], [-4.19, 2.96, 28.66], [-5.59, 0.98, 28.66], [-6.29, 2.96, 27.39], [-4.89, 4.94, 27.39], [-5.59, 0.98, 26.12], [-4.19, 2.96, 26.12], [-4.89, 4.94, 24.85], [-6.29, 2.96, 24.84], [-4.19, 2.96, 23.58], [-5.59, 0.98, 23.56], [-6.29, 2.97, 22.28], [-4.89, 4.93, 22.31], [-5.6, 0.96, 21.01], [-4.19, 2.96, 21.05], [-4.84, 4.91, 19.78], [-6.28, 2.94, 19.73], [-8.39, 2.96, 31.17], [-6.99, 4.94, 31.16], [-7.69, 0.98, 29.97], [-0.69, 4.94, 29.97], [-6.99, 4.94, 28.66], [-8.39, 2.96, 28.66], [-0.69, 4.94, 27.39], [-7.69, 0.98, 27.39], [-8.39, 2.96, 26.12], [-6.99, 4.94, 26.12], [-7.69, 0.98, 24.85], [-0.69, 4.94, 24.85], [-6.98, 4.94, 23.56], [-8.39, 2.96, 23.56], [-0.67, 4.94, 22.29], [-7.71, 0.98, 22.29], [-8.39, 2.95, 21.01], [-6.96, 4.94, 20.94], [-7.7, 0.99, 19.77], [-0.67, 4.92, 19.77], [-2.79, 4.94, 31.17], [-1.39, 0.98, 31.16], [-2.09, 2.96, 29.97], [-3.49, 0.98, 29.97], [-1.39, 0.98, 28.66], [-2.79, 4.94, 28.66], [-3.49, 0.98, 27.39], [-2.09, 2.96, 27.39], [-2.79, 4.94, 26.12], [-1.39, 0.98, 26.12], [-2.09, 2.96, 24.84], [-3.49, 0.98, 24.85], [-1.39, 0.98, 23.56], [-2.78, 4.93, 23.56], [-3.49, 0.98, 22.31], [-2.09, 2.95, 22.28], [-2.77, 4.96, 21.01], [-1.42, 0.97, 20.93], [-2.11, 2.98, 19.73], [-3.54, 1.01, 19.78]], "largest_force_eV_per_A": 0.056}, "run_times": ["structure search with the learned potential PET-MAD and D3 (108 atoms): 176 s on 16 vCPUs (AMD EPYC).", "r²SCAN+rVV10 relaxation of a slab in our DFT code, 5 runs (48 to 108 atoms): 83 to 1,732 s each on 16 vCPUs (AMD EPYC, Intel Xeon).", "r²SCAN+rVV10 single point of a slab in our DFT code, 2 runs (108 atoms): 390 to 482 s each on 60 vCPUs (AMD EPYC, Intel Xeon).", "r²SCAN+rVV10 single point of a slab in our DFT code, 3 runs (48 to 60 atoms): 74 to 117 s each on 16 vCPUs (AMD EPYC)."]}